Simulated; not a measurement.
{"formula": "MgIr2Si", "space_group": "P4/mmm", "property": "relaxed structure and formation energy", "method": {"name": "r²SCAN", "program": "our DFT code", "known_error": "On alloys and other crystals with few anions or none in our tests, it missed measured formation enthalpies by 0.05 eV per atom and volumes by 1.5% on average. Its competing phases and elements may have used one too. Put on one zero, their energies agreed within 0.13 meV per atom in nine of ten, but about one magnetic run in fifty ended in another state."}, "notes": ["A learned potential took the relaxation's first steps, and DFT finished it. No distortion of lower symmetry was looked for, except any that an order of spins or orbitals brings, so the crystal may be unstable against one.", "The values with spin–orbit coupling rest on a further run, with no atom moved. All the others leave it out. In our tests on six compounds, our DFT code and VASP differed by 0.01 eV per atom on average in the coupling's effect on the formation energy.", "The hull is built from a list of measured and predicted phases of these elements, in the same method. Most of those were relaxed by a learned potential and then loosely by DFT, which in a few left the potential's cell as it was.", "In our tests the cohesive energies of 22 transition metals missed by 0.4 eV per atom on average, and a compound carries its elements' errors in proportion.", "The states at the Fermi level are averaged over about 0.1 eV.", "The formation energy is relative to hcp Mg, fcc Ir and diamond Si."], "caution": "Some of these results are doubtful; see the notes after them.", "structure": {"cell": {"a": 2.903, "c": 6.636}, "sites": [["Mg", "1a", 0, 0, 0], ["Ir", "2h", 0.5, 0.5, 0.2864], ["Si", "1b", 0, 0, 0.5]], "relaxed_in": "r²SCAN", "before_relaxation": {"source": "a calculated one from the Alexandria database", "space_group": "P4/mmm", "cell": {"a": 2.924, "c": 6.715}, "sites": [["Mg", "1a", 0, 0, 0], ["Ir", "2h", 0.5, 0.5, 0.2865], ["Si", "1b", 0, 0, 0.5]]}}, "values": {"formation_energy_eV_per_atom": -0.634, "energy_above_hull_meV_per_atom": 24, "cohesive_energy_eV_per_atom": 5.79, "band_gap_eV": 0.0, "states_at_fermi_level_per_eV_per_atom": 0.34, "unenhanced_sommerfeld_coefficient_mJ_per_K2_per_mol_of_atoms": 0.79, "density_g_per_cm3": 12.97, "volume_Å3_per_atom": 13.98, "magnetic_order": "none", "formation_energy_with_spin_orbit_eV_per_atom": -0.607, "band_gap_with_spin_orbit_eV": 0.0, "states_at_fermi_level_with_spin_orbit_per_eV_per_atom": 0.34, "dimensions_of_bonding": 3, "is_polar": false, "nearest_neighbours_Å": {"Ir–Si": 2.49, "Mg–Ir": 2.8}, "neighbours": {"Mg": "8 Ir at 2.80 Å and 4 Mg at 2.90 Å", "Ir": "4 Si at 2.49 Å, 4 Mg at 2.80 Å and 5 Ir (1 at 2.83 and 4 at 2.90 Å)", "Si": "8 Ir at 2.49 Å and 4 Si at 2.90 Å"}, "shortest_distances_of_other_pairs_Å": {"Mg–Si": 3.32}, "lowest_mixture_of_other_formulas": [{"formula": "Mg2Ir3Si", "space_group": "Cmmm", "share_of_atoms": 0.536, "formation_energy_eV_per_atom": -0.611, "structure_is_by_analogy": true}, {"formula": "Mg4Ir13Si9", "space_group": "Pmmn", "share_of_atoms": 0.464, "formation_energy_eV_per_atom": -0.713, "structure_is_by_analogy": true}], "energy_above_that_mixture_meV_per_atom": 24}, "notes_on_the_results": {"notes": ["Learned potentials relaxed some other structures of this formula and put them higher, and DFT didn't calculate them, so one may still be lower. The nearest is in space group Fm-3m, and is estimated to lie about 30 meV per atom higher.", "The relaxed crystal is itself among the listed phases, one from Alexandria.", "No lower state came from starting with parallel spins."]}, "run_times": {"relaxation_and_ground_state": ["The learned potential PET-MAD, first guess at the structure, which DFT may not use (4 atoms): 12 s on 4 vCPUs (Intel Xeon).", "Our DFT code, r²SCAN single point, 4 runs (4 atoms): from 7 s (192 k-points, spin-polarised) to 9 s (576 k-points, spin-polarised, light settings) on 4 vCPUs (AMD EPYC), summing to 31 s.", "Our DFT code, r²SCAN relaxation (4 atoms, 648 k-points, 5 steps): 9 s on 4 vCPUs (AMD EPYC).", "Our DFT code, r²SCAN relaxation (4 atoms, 3,584 k-points, 6 steps): 10 s on 16 vCPUs (AMD EPYC).", "Our DFT code, r²SCAN single point with band energies (4 atoms, 768 k-points, bands at 337 k-points): 12 s on 4 vCPUs (AMD EPYC).", "Our DFT code, r²SCAN single point with density of states (4 atoms, 2,744 k-points): 16 s on 4 vCPUs (AMD EPYC).", "Our DFT code, r²SCAN+SOC single point with density of states (4 atoms, 2,744 k-points): 14 s on 16 vCPUs (AMD EPYC).", "Together these used 12 vCPU-minutes."]}}